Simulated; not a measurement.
{"formula": "Fe2ZnAl", "space_group": "Cmmm", "property": "magnetocrystalline anisotropy and orbital moments", "method": {"name": "r²SCAN with spin–orbit coupling, in the projected form, by second variation, summed by tetrahedra", "program": "dft", "known_error": "On 20 ferromagnetic metals in our tests, given their measured structures and orders, it had the measured easy direction for 16 and the anisotropy constant within a factor of two for 10, but another order can reverse its sign. r²SCAN has no unique form for spins that can tilt. On 60 random magnets with small cells, in the DFT code but with smearing, older PAW data and coarser k-meshes, the spin–orbit part in its multicollinear form, which we trust less, differed from the projected form's by a median of 21%, and had the other sign for 6. In the projected form, second variation came within 10% of self-consistent runs for 56 of the 58 of those that had both."}, "notes": ["The anisotropy is for 0 K, and includes the dipolar energy. We haven't tested the orbital moments against measurements.", "The remaining notes are on the crystal's structure and ground state.", "r²SCAN puts the magnetic metals Cr, Fe and Co too low in energy beside many of their compounds, so one that has been made can seem unstable, most of all where that element is among its competing phases.", "r²SCAN can give a metal moments that are too large, or that the real one lacks, and can choose the wrong order."], "values": {"anisotropy_constant_MJ_per_m3": 0.25, "anisotropy_energy_meV_per_magnetic_atom": 0.039, "easy_axis": "a", "hard_axis": "c", "direction_is_clear_of_the_k_point_error": true, "orbital_moments_μB": {"spins along a": {"Fe": 0.063, "Zn": -0.003}, "spins along b": {"Fe": 0.06, "Zn": -0.003}}}, "structure": {"cell": {"a": 3.565, "b": 3.738, "c": 7.606}, "sites": [["Fe", "4k", 0, 0, 0.2532], ["Zn", "2b", 0.5, 0, 0], ["Al", "2c", 0.5, 0, 0.5]], "relaxed_in": "r²SCAN", "starting_structure": "a calculated one from the Alexandria database"}, "ground_state": {"method": "r²SCAN", "program": "dft", "energy_above_hull_meV_per_atom": 49, "magnetic_order": "antiferromagnetic"}, "notes_on_the_results": {"notes": ["In the calculated order, spins are parallel out to 3.74 Å, and opposed in all of the Fe–Fe pairs at 3.75 Å and in none at 3.85 Å. The real crystal's pattern can be another.", "Spin–orbit coupling is added to the collinear state by second variation. In r²SCAN the spin moments within atomic spheres are Fe ±2.60, Zn ±0.07 μB.", "The easiest direction is a. Spins along b cost 0.0388 meV per magnetic atom more, and along c, the hardest, 0.2227. The barrier between the first two is K = 0.246 MJ/m³, to within about 0.041 from the k-points and how they are summed.", "In meV per magnetic atom, the energy along b less that along a is made of +0.0280 from spin–orbit coupling in second variation with smearing, +0.0129 from removing the smearing and −0.0021 from the dipolar fields between the atoms (without a sample's shape). Half the change in each element's spin–orbit energy is Fe +0.0278, Zn −0.0005, Al +0.0006. That splits what two elements cause together equally between them, and would add up to the first part if second order were exact.", "Orbital moments are means over a site's atoms, projected on orthogonalised (Löwdin) atomic orbitals, in second variation, and positive where parallel to the atom's spin.", "The dipolar part is summed over the spin density of the run without spin–orbit coupling. It leaves out each atom's field on itself, taking an atom to be all the points that lie nearest to it.", "In its projected form, r²SCAN sees the spin density only along the direction that is being tested, so a tilt of the spins away from that direction has no exchange field.", "The finest k-mesh has 3,136 points. The directions' energies are summed on it by tetrahedra, which have no smearing but converge more slowly with the k-mesh. The density, the spin and orbital moments and the elements' shares have a Gaussian smearing of 0.1 eV. The PAW data and the cutoff, of 561 eV, are the defaults of the DFT code."]}, "run_times": {"this_property": ["r²SCAN single point (8 atoms, 392 k-points, spin-polarised): 11 s on 4 vCPUs (Intel Xeon).", "NumPy and SciPy, dipolar sum over the spin density: 2 s on 4 vCPUs (Intel Xeon).", "r²SCAN single point with force-theorem magnetic anisotropy, continued from the converged state (8 atoms, 392 k-points, 3,136-point k-mesh for the non-self-consistent bands, spin-polarised): 2.7 min on 4 vCPUs (Intel Xeon).", "Together these used 12 vCPU-minutes."]}}